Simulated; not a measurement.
{"series": "the step X–H → bare X + H on a nearby anion (X is the site's own atom), at the dangling bonds in a stack of nitrided SiO₂ on Si(001)", "what_changes": "the site", "about": "These values are gathered from the members' own records, and the series may have further members that aren't given here. A pair of members is compared in the methods that have both. The methods disagree on it if two put it in opposite orders, each by more than any stated margin, and it's otherwise too close to tell if one is within that margin. Signs are counted likewise. A percentage is null where the mean size is within the margin. Agreement between methods doesn't show that they're right.", "quantities": [{"quantity": "the barrier from the start, in eV", "methods_and_checks": ["Plane-wave PAW DFT, with waves that fade out about a cutoff of 510 eV and end at 561, the one k-point (¼, ¼, ¼) and 0.01 eV of Gaussian smearing. A learned potential proposed each route, and r²SCAN and HSE06 each relaxed its ends and its elastic band, unless a member's note says otherwise. The other hybrids are single points on HSE06's path, and the other functionals on r²SCAN's. Each member has its own lowest route, so the partner atoms can differ, as well as what the series changes. A route has a start and an end. Each is this route's own local minimum, with the reactants or the products side by side, and their lowest form can lie well under it. Against 10 measured activation energies of H₂'s reaction with dangling bonds and of the H's loss, with zero-point terms, HSE06 was 0.35 eV off on average (16% of their size). That missed our marks, but beat predicting no change between like cases. The others' mean misses were: HISS 0.36 eV (17%), r²SCAN 0.39 eV (18%). At the Si and Ge of a channel, its barriers counted from H₂ in the gas were on average 0.33 eV too low (21%), and its energies to free an H atom 0.48 eV too high (18%). Some of the measured barriers count from H₂ dissolved in the oxide, which could move that first error by 0.1 eV (6%) either way. Those are all in Si, SiGe, SiC or SiO₂, and no other material's, passivant's or step's energy was checked."], "members": [{"member": "a dangling bond on N, backed by two Si, at H146, 1.9 Å into the amorphous SiO₂ from interface 2, Si(001) under nitrided SiO₂", "HSE06": 3.12, "HISS": 3.34, "r²SCAN": 3.09, "RPBE": 2.95}, {"member": "a dangling bond on Si, backed by three O, at H148, 5.8 Å into the amorphous SiO₂ from interface 1, Si(001) under nitrided SiO₂", "HSE06": 3.64, "HISS": 3.93, "r²SCAN": 3.63, "RPBE": 3.41}], "agreement": {"margin": 0.05, "all methods": {"on_each_member's_sign": {"agree": 2, "disagree": 0}, "on_each_pair's_order": {"agree": 1, "disagree": 0}}, "HISS against HSE06": {"on_each_member's_sign": {"agree": 2, "disagree": 0}, "on_each_pair's_order": {"agree": 1, "disagree": 0}, "mean_difference": 0.255, "mean_absolute_difference_as_percent_of_the_mean_size": 7.5, "mean_absolute_difference_in_changes_between_members_as_percent_of_their_mean_size": 13.5}, "r²SCAN against HSE06": {"on_each_member's_sign": {"agree": 2, "disagree": 0}, "on_each_pair's_order": {"agree": 1, "disagree": 0}, "mean_difference": -0.02, "mean_absolute_difference_as_percent_of_the_mean_size": 0.6, "mean_absolute_difference_in_changes_between_members_as_percent_of_their_mean_size": 3.8}, "RPBE against HSE06": {"on_each_member's_sign": {"agree": 2, "disagree": 0}, "on_each_pair's_order": {"agree": 1, "disagree": 0}, "mean_difference": -0.2, "mean_absolute_difference_as_percent_of_the_mean_size": 5.9, "mean_absolute_difference_in_changes_between_members_as_percent_of_their_mean_size": 11.5}}}, {"quantity": "the reverse barrier, in eV", "methods_and_checks": ["Plane-wave PAW DFT, with waves that fade out about a cutoff of 510 eV and end at 561, the one k-point (¼, ¼, ¼) and 0.01 eV of Gaussian smearing. A learned potential proposed each route, and r²SCAN and HSE06 each relaxed its ends and its elastic band, unless a member's note says otherwise. The other hybrids are single points on HSE06's path, and the other functionals on r²SCAN's. Each member has its own lowest route, so the partner atoms can differ, as well as what the series changes. A route has a start and an end. Each is this route's own local minimum, with the reactants or the products side by side, and their lowest form can lie well under it. Against 10 measured activation energies of H₂'s reaction with dangling bonds and of the H's loss, with zero-point terms, HSE06 was 0.35 eV off on average (16% of their size). That missed our marks, but beat predicting no change between like cases. The others' mean misses were: HISS 0.36 eV (17%), r²SCAN 0.39 eV (18%). At the Si and Ge of a channel, its barriers counted from H₂ in the gas were on average 0.33 eV too low (21%), and its energies to free an H atom 0.48 eV too high (18%). Some of the measured barriers count from H₂ dissolved in the oxide, which could move that first error by 0.1 eV (6%) either way. Those are all in Si, SiGe, SiC or SiO₂, and no other material's, passivant's or step's energy was checked."], "members": [{"member": "a dangling bond on N, backed by two Si, at H146, 1.9 Å into the amorphous SiO₂ from interface 2, Si(001) under nitrided SiO₂", "HSE06": 0.65, "HISS": 0.7, "r²SCAN": 0.64, "RPBE": 0.65}, {"member": "a dangling bond on Si, backed by three O, at H148, 5.8 Å into the amorphous SiO₂ from interface 1, Si(001) under nitrided SiO₂", "HSE06": 1.19, "HISS": 1.28, "r²SCAN": 1.03, "RPBE": 1.05}], "agreement": {"margin": 0.05, "all methods": {"on_each_member's_sign": {"agree": 2, "disagree": 0}, "on_each_pair's_order": {"agree": 1, "disagree": 0}}, "HISS against HSE06": {"on_each_member's_sign": {"agree": 2, "disagree": 0}, "on_each_pair's_order": {"agree": 1, "disagree": 0}, "mean_difference": 0.07, "mean_absolute_difference_as_percent_of_the_mean_size": 7.6, "mean_absolute_difference_in_changes_between_members_as_percent_of_their_mean_size": 7.4}, "r²SCAN against HSE06": {"on_each_member's_sign": {"agree": 2, "disagree": 0}, "on_each_pair's_order": {"agree": 1, "disagree": 0}, "mean_difference": -0.085, "mean_absolute_difference_as_percent_of_the_mean_size": 9.2, "mean_absolute_difference_in_changes_between_members_as_percent_of_their_mean_size": 27.8}, "RPBE against HSE06": {"on_each_member's_sign": {"agree": 2, "disagree": 0}, "on_each_pair's_order": {"agree": 1, "disagree": 0}, "mean_difference": -0.07, "mean_absolute_difference_as_percent_of_the_mean_size": 7.6, "mean_absolute_difference_in_changes_between_members_as_percent_of_their_mean_size": 25.9}}}, {"quantity": "the reaction energy, in eV", "methods_and_checks": ["Plane-wave PAW DFT, with waves that fade out about a cutoff of 510 eV and end at 561, the one k-point (¼, ¼, ¼) and 0.01 eV of Gaussian smearing. A learned potential proposed each route, and r²SCAN and HSE06 each relaxed its ends and its elastic band, unless a member's note says otherwise. The other hybrids are single points on HSE06's path, and the other functionals on r²SCAN's. Each member has its own lowest route, so the partner atoms can differ, as well as what the series changes. A route has a start and an end. Each is this route's own local minimum, with the reactants or the products side by side, and their lowest form can lie well under it. Against 10 measured activation energies of H₂'s reaction with dangling bonds and of the H's loss, with zero-point terms, HSE06 was 0.35 eV off on average (16% of their size). That missed our marks, but beat predicting no change between like cases. The others' mean misses were: HISS 0.36 eV (17%), r²SCAN 0.39 eV (18%). At the Si and Ge of a channel, its barriers counted from H₂ in the gas were on average 0.33 eV too low (21%), and its energies to free an H atom 0.48 eV too high (18%). Some of the measured barriers count from H₂ dissolved in the oxide, which could move that first error by 0.1 eV (6%) either way. Those are all in Si, SiGe, SiC or SiO₂, and no other material's, passivant's or step's energy was checked."], "members": [{"member": "a dangling bond on N, backed by two Si, at H146, 1.9 Å into the amorphous SiO₂ from interface 2, Si(001) under nitrided SiO₂", "HSE06": 2.48, "HISS": 2.64, "r²SCAN": 2.44, "RPBE": 2.3}, {"member": "a dangling bond on Si, backed by three O, at H148, 5.8 Å into the amorphous SiO₂ from interface 1, Si(001) under nitrided SiO₂", "HSE06": 2.46, "HISS": 2.65, "r²SCAN": 2.6, "RPBE": 2.35}], "agreement": {"margin": 0.05, "all methods": {"on_each_member's_sign": {"agree": 2, "disagree": 0}, "on_each_pair's_order": {"agree": 0, "disagree": 0, "too_close_to_tell": 1}}, "HISS against HSE06": {"on_each_member's_sign": {"agree": 2, "disagree": 0}, "on_each_pair's_order": {"agree": 0, "disagree": 0, "too_close_to_tell": 1}, "mean_difference": 0.175, "mean_absolute_difference_as_percent_of_the_mean_size": 7.1, "mean_absolute_difference_in_changes_between_members_as_percent_of_their_mean_size": null}, "r²SCAN against HSE06": {"on_each_member's_sign": {"agree": 2, "disagree": 0}, "on_each_pair's_order": {"agree": 0, "disagree": 0, "too_close_to_tell": 1}, "mean_difference": 0.05, "mean_absolute_difference_as_percent_of_the_mean_size": 3.6, "mean_absolute_difference_in_changes_between_members_as_percent_of_their_mean_size": null}, "RPBE against HSE06": {"on_each_member's_sign": {"agree": 2, "disagree": 0}, "on_each_pair's_order": {"agree": 0, "disagree": 0, "too_close_to_tell": 1}, "mean_difference": -0.145, "mean_absolute_difference_as_percent_of_the_mean_size": 5.9, "mean_absolute_difference_in_changes_between_members_as_percent_of_their_mean_size": null}}}, {"quantity": "the top's height over the separated reactants, with the site neutral, any molecule in the gas and any carrier at the band edge of Si, in eV", "methods_and_checks": ["Plane-wave PAW DFT, with waves that fade out about a cutoff of 510 eV and end at 561, the one k-point (¼, ¼, ¼) and 0.01 eV of Gaussian smearing. A learned potential proposed each route, and r²SCAN and HSE06 each relaxed its ends and its elastic band, unless a member's note says otherwise. The other hybrids are single points on HSE06's path, and the other functionals on r²SCAN's. Each member has its own lowest route, so the partner atoms can differ, as well as what the series changes. A route has a start and an end. Each is this route's own local minimum, with the reactants or the products side by side, and their lowest form can lie well under it. Against 10 measured activation energies of H₂'s reaction with dangling bonds and of the H's loss, with zero-point terms, HSE06 was 0.35 eV off on average (16% of their size). That missed our marks, but beat predicting no change between like cases. The others' mean misses were: HISS 0.36 eV (17%), r²SCAN 0.39 eV (18%). At the Si and Ge of a channel, its barriers counted from H₂ in the gas were on average 0.33 eV too low (21%), and its energies to free an H atom 0.48 eV too high (18%). Some of the measured barriers count from H₂ dissolved in the oxide, which could move that first error by 0.1 eV (6%) either way. Those are all in Si, SiGe, SiC or SiO₂, and no other material's, passivant's or step's energy was checked."], "members": [{"member": "a dangling bond on N, backed by two Si, at H146, 1.9 Å into the amorphous SiO₂ from interface 2, Si(001) under nitrided SiO₂", "HSE06": 3.12, "HISS": 3.33, "r²SCAN": 3.09, "RPBE": 2.95}, {"member": "a dangling bond on Si, backed by three O, at H148, 5.8 Å into the amorphous SiO₂ from interface 1, Si(001) under nitrided SiO₂", "HSE06": 3.64, "HISS": 3.93, "r²SCAN": 3.63, "RPBE": 3.41}], "agreement": {"margin": 0.05, "all methods": {"on_each_member's_sign": {"agree": 2, "disagree": 0}, "on_each_pair's_order": {"agree": 1, "disagree": 0}}, "HISS against HSE06": {"on_each_member's_sign": {"agree": 2, "disagree": 0}, "on_each_pair's_order": {"agree": 1, "disagree": 0}, "mean_difference": 0.25, "mean_absolute_difference_as_percent_of_the_mean_size": 7.4, "mean_absolute_difference_in_changes_between_members_as_percent_of_their_mean_size": 15.4}, "r²SCAN against HSE06": {"on_each_member's_sign": {"agree": 2, "disagree": 0}, "on_each_pair's_order": {"agree": 1, "disagree": 0}, "mean_difference": -0.02, "mean_absolute_difference_as_percent_of_the_mean_size": 0.6, "mean_absolute_difference_in_changes_between_members_as_percent_of_their_mean_size": 3.8}, "RPBE against HSE06": {"on_each_member's_sign": {"agree": 2, "disagree": 0}, "on_each_pair's_order": {"agree": 1, "disagree": 0}, "mean_difference": -0.2, "mean_absolute_difference_as_percent_of_the_mean_size": 5.9, "mean_absolute_difference_in_changes_between_members_as_percent_of_their_mean_size": 11.5}}}]}